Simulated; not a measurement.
{"formula": "BaLaAlTe4", "space_group": "P2_1/m", "property": "orbital make-up of the electronic states", "method": {"name": "r²SCAN+rVV10, with Löwdin's projections of the states", "program": "our DFT code", "known_error": "In our tests on 61 crystals, our DFT code and VASP agreed within 0.05 eV on a centre and 1 point on a share nine times in ten, but another choice of orbitals often changes a share by 10 to 60% of itself, and typically moves a centre by 0.1 eV, or by 0.3 for an early metal's d and 0.7 for a metal's p."}, "notes": ["Our DFT code projects the states on free atoms' orbitals, made orthogonal by Löwdin's method, and our own script averages over energy, so counts and shares are approximate.", "A shell's centre is the mean energy of the middle 80% of its filled states, over all its element's atoms, and its marks are the means around their 10% and 90% points. Its count includes its share of the bonds, so a formally empty shell has one too.", "The shares of the highest filled and the lowest empty state are means over any states that are degenerate with them. Those within 0.3 eV can differ, since a flatter band nearby can outweigh that state.", "The rest of the states lies in shells that aren't named, such as most elements' outer s, or in no orbital, as between the atoms. Most metals' empty p shells aren't projected on, so their neighbours' counts and shares take in part of that weight.", "The empty d shell of Ba is projected on for the shares, and not for the counts.", "The d shells of Ba and La are wide enough to take in part of the neighbours' states, so their weight in the filled states can be too high.", "The f shell of La is empty in the free atom, so its count is mixed in from other states, and its weight in the filled states depends much on the projection.", "r²SCAN puts the empty f levels of La too low, so their share of the lowest empty states can be too high.", "These states are calculated without spin–orbit coupling, which would split Ba 5p and Te 5p.", "The remaining notes are on the crystal's structure and ground state.", "Without spin–orbit coupling, a narrow gap in r²SCAN+rVV10 of a compound of Sb, Te, Hg or Tl can be too wide as well as too narrow.", "With spin–orbit coupling a gap in r²SCAN+rVV10 is usually too narrow, so it needn't be nearer the real one than the gap without."], "structure": {"cell": {"a": 7.41, "b": 7.55, "c": 9.307, "beta": 107.71}, "sites": [["Ba", "2e", 0.2405, 0.25, 0.0587], ["La", "2e", 0.2339, 0.25, 0.558], ["Al", "2e", 0.7724, 0.25, 0.684], ["Te", "2e", 0.5703, 0.25, 0.4046], ["Te", "2e", 0.5831, 0.25, 0.8756], ["Te", "4f", 0.0126, 0.5108, 0.7342]], "relaxed_in": "r²SCAN+rVV10", "starting_structure": "a calculated one from the Alexandria database"}, "values": {"filled_shells": {"Ba 5p": {"electrons_per_atom": 6.0, "centre_eV": -13.74, "lower_mark_eV": -13.8, "upper_mark_eV": -13.3}, "La 5d": {"electrons_per_atom": 1.8, "centre_eV": null, "lower_mark_eV": null, "upper_mark_eV": -1.2}, "La 4f": {"electrons_per_atom": 0.2, "centre_eV": -1.51, "lower_mark_eV": -4.0, "upper_mark_eV": -0.7}, "Al 3p": {"electrons_per_atom": 1.9, "centre_eV": null, "lower_mark_eV": null, "upper_mark_eV": -2.1}, "Te 5s": {"electrons_per_atom": 1.7, "centre_eV": -10.74, "lower_mark_eV": -11.4, "upper_mark_eV": -8.3}, "Te 5p": {"electrons_per_atom": 4.7, "centre_eV": -2.19, "lower_mark_eV": -4.1, "upper_mark_eV": -0.9}}, "shares_within_0.3_eV_of_the_valence_band_top_percent": {"Te 5p": 92, "La 5d": 3, "La 4f": 1, "Al 3p": 1, "Te 5s": 1, "Ba 5d": 1, "the rest": 2}, "shares_within_0.3_eV_of_the_conduction_band_bottom_percent": {"La 5d": 50, "Ba 5d": 27, "Te 5p": 8, "La 4f": 4, "Al 3p": 3, "Te 5s": 1, "the rest": 8}, "shares_of_the_highest_filled_state_percent": {"Te 5p": 93, "La 5d": 4, "Al 3p": 1, "Ba 5d": 1, "the rest": 1}, "shares_of_the_lowest_empty_state_percent": {"La 5d": 50, "Ba 5d": 31, "Te 5p": 6, "Al 3p": 3, "La 4f": 1, "Te 5s": 1, "the rest": 8}}, "ground_state": {"method": "r²SCAN+rVV10", "program": "our DFT code", "energy_above_hull_meV_per_atom": 40, "magnetic_order": "none"}, "notes_on_the_results": {"notes": ["Part of La 5d lies far down, among the s bands, which pull its lower mark down to −9.1 eV, and can pull its centre too, which comes out at −2.80 eV, so neither is given as a value.", "Part of Al 3p lies far down, among the s bands, which pull its lower mark down to −10.8 eV, and can pull its centre too, which comes out at −5.31 eV, so neither is given as a value.", "Energies are from the valence-band top, and states are counted down to −12 eV, or −17 for Ba 5p, La 5d, Al 3p, Te 5s and Te 5p. A shell may have gaps between its marks, so its centre is a mean and needn't be a level. Weight in a distant band can pull a mark far out, and the centre too.", "The highest energy at which Ba 5p holds most of the states is −13.59 eV, and the next band begins 1.70 eV above that."]}, "run_times": {"this_property": ["Our DFT code, r²SCAN+rVV10 single point with density of states, 2 runs (14 atoms, 48 k-points, 448-point k-mesh for the density of states): 64 to 79 s each on 16 vCPUs (AMD EPYC).", "Of these, the runs added for the analysis of the shells (methods run: r²SCAN+rVV10) used 17 vCPU-minutes.", "Of these, the runs added for the analysis of the band edges (methods run: r²SCAN+rVV10) used 21 vCPU-minutes.", "A calculation may also rest on runs that weren't added for it."]}}